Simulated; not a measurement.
{"material": "amorphous SiO₂/largely crystalline HfO₂ with an oxide layer of 50% Dy and 50% Pa", "family": "dipole layers between amorphous silica and largely crystalline hafnia", "design": {"dopant": "Dy", "codopant": "Pa", "share": 50}, "added_cations_1e14_per_cm2": {"Dy": 3.63, "Pa": 3.63}, "method": "Learned potentials made this structure. NEP89 quenched the two films, and PET-MAD relaxed them, and then, with every mass set to 25 u, melted the middle of the stack at 5000 K, held it at 3200 K for 4.5 ps, cooled it to 1400 K in 9 ps and then to 100 K, and relaxed it. r²SCAN in our DFT code at 500 eV (PAW, Γ point, dipole correction) then relaxed it for up to 12 steps, towards 0.12 eV/Å. Atoms tagged 0 stayed where the potentials put them, and those tagged 2 moved as one body. The undoped stacks' and crystalline oxides' values were calculated beforehand in our DFT code, with the same PAW files. A threshold shift is the vacuum step of a blank, which is the same stack with a layer of HfO₂, less this stack's. The learned potential is poor for open 4f shells, so it melted Y in place of Dy, and only the DFT relaxation tells the two apart. There Dy is trivalent, with its 4f electrons held in the core, so their levels are left out of the gap.", "check_against_measurements": "This method missed its check: for six elements, differences between mean shifts were 0.32 V off, where 0.25 was allowed and predicting no change gives 0.44. That supports a large change's direction, and not its size. The other quantities are unchecked. Measured with Dy alone, in other stacks: about −0.25 V from a 1 nm cap, of which an unknown share reached the interface (Van Elshocht et al., Journal of Vacuum Science and Technology B 27, 209, 2009). No measured shift was compared for Pa.", "limits": "There is no silicon channel, gate metal or fixed charge, and the layer was put at the interface by hand. The potentials have no explicit long-range electrostatics. PET-MAD's energies favour large dipoles more than r²SCAN's do, so it probably exaggerates differences between layers. The slab's free faces can set its gap. The melt's height is fixed by an assumed volume for each oxide, which the added thickness mostly repeats.", "note": "This is one small glass. Its step scatters from glass to glass by 0.6 to 1.2 V, depending on the layer, so only the mean of many is a prediction. A state's shares are as our DFT code divides it among the atoms, and another division would give other shares.", "caution": "Some of these results are doubtful; see the notes after them.", "zero_of_the_shifts": "The blank only adds HfO₂ to HfO₂, which should shift nothing, yet its vacuum step lies 0.26 ± 0.05 V from that of the stack with no layer, for an unknown cause. So the zero of these shifts is unsure by about that much, and those from the blank were mostly more negative than the measured ones. This layer's mean shift is negative from the blank and positive from the stack with no layer, so the calculation doesn't show which way it moves a threshold.", "threshold_shift_of_all_cells_V": {"mean": -0.192, "standard_error": 0.068, "cells": 128, "mean_from_the_stack_with_no_layer": 0.073}, "r2SCAN": {"vacuum_step_hafnia_less_silica_eV": -0.746, "slab_gap_eV": 3.055, "highest_filled_state_shares": {"O": 0.94, "Si": 0.0, "Hf": 0.01, "Dy": 0.02, "Pa": 0.04}, "lowest_empty_state_shares": {"O": 0.14, "Si": 0.0, "Hf": 0.02, "Dy": 0.0, "Pa": 0.84}, "threshold_shift_V": -0.52, "largest_force_left_eV_per_angstrom": 0.106, "dopants": {"Dy": {"effective_coordination_number": 5.38, "oxygen_bond_angstrom": 2.269, "share_of_its_oxygens_on_Si": 0.25, "share_of_its_oxygens_on_Hf": 0.67}, "Pa": {"effective_coordination_number": 6.09, "oxygen_bond_angstrom": 2.222, "share_of_its_oxygens_on_Si": 0.12, "share_of_its_oxygens_on_Hf": 0.8}}, "Si_O_Si_bridges": 44, "oxygens_on_one_Si": 8, "O_O_bonds": 0}, "structure_from_the_learned_potentials": {"cell_angstrom": [10.5, 10.5, 29.0], "elements": "O O Si O O O O O O Si Si O Si Si Si O O O Si O O O Si O O O Si Si O O Si O O O Si O Si O O Si O O O O O Si O Si O Si Si O O Si Si Si O O O O O Si O O O O Si Si O O O O Hf O O Hf Hf O O Hf O O O Hf O O O O O O O O O Hf O O O Hf Hf O O Hf O Hf O O Hf O Hf O Hf O O O Hf O Hf Hf O O O O O Hf Hf O Hf Hf Hf Hf O O O O O O Hf O O O O Hf O O O Dy O O O O Pa Dy O O O O O O O Pa O O Dy O Dy Pa Pa O", "tags": "011110111000001011111011111000010110111000100010011000110110111011010101211221211111222112112222112221111222212121111222221121121111112211222222111111111111111111111111", "positions_angstrom": [[4.499, 5.243, 7.854], [2.007, 2.67, 9.547], [6.336, 4.081, 10.998], [0.512, 2.43, 16.11], [3.124, 8.049, 11.813], [5.368, 9.921, 7.684], [8.623, 8.358, 14.257], [0.101, 10.257, 9.806], [9.345, 7.949, 9.431], [0.792, 3.009, 8.505], [7.914, 2.068, 6.23], [8.447, 5.785, 8.364], [2.76, 0.124, 5.49], [0.438, 2.083, 5.72], [8.71, 6.493, 9.784], [2.792, 8.955, 5.076], [9.2, 5.822, 13.363], [7.702, 6.886, 11.071], [2.907, 5.765, 14.154], [9.408, 5.323, 10.754], [0.8, 7.804, 10.968], [0.823, 3.657, 5.335], [4.147, 8.65, 10.671], [6.087, 0.875, 9.694], [9.402, 9.23, 11.916], [8.553, 0.844, 10.767], [2.035, 2.199, 11.119], [3.788, 9.513, 7.877], [1.086, 4.467, 7.786], [6.609, 2.054, 5.225], [2.963, 7.455, 5.907], [4.764, 7.405, 9.762], [4.731, 3.863, 5.6], [3.215, 1.214, 11.488], [4.641, 5.841, 9.386], [4.02, 1.155, 5.071], [3.616, 4.413, 11.747], [4.048, 5.129, 13.148], [5.134, 9.519, 11.57], [8.201, 5.135, 6.907], [9.337, 1.757, 5.477], [6.716, 5.608, 6.338], [0.539, 1.671, 11.533], [8.079, 3.522, 6.934], [2.84, 0.066, 7.109], [6.01, 0.874, 8.1], [6.04, 5.177, 9.875], [5.057, 2.26, 5.758], [9.622, 5.495, 6.136], [10.031, 1.213, 10.321], [7.084, 1.453, 10.837], [3.342, 8.028, 7.384], [1.396, 0.926, 5.03], [5.08, 5.308, 6.325], [1.652, 7.707, 12.339], [8.374, 5.71, 12.017], [7.493, 1.018, 7.421], [3.297, 10.235, 14.002], [7.12, 4.656, 12.323], [1.676, 6.366, 5.924], [3.463, 5.288, 10.39], [9.823, 9.153, 13.48], [9.975, 2.526, 9.346], [4.261, 6.503, 5.527], [3.452, 9.537, 9.476], [9.864, 0.017, 14.376], [0.707, 5.04, 6.274], [10.149, 8.855, 10.513], [0.707, 1.94, 7.302], [2.248, 3.581, 12.001], [5.08, 1.998, 7.37], [6.506, 1.372, 12.316], [9.082, 4.799, 22.431], [5.481, 6.17, 18.23], [8.835, 1.111, 16.601], [3.831, 2.212, 23.537], [7.331, 2.213, 23.539], [4.028, 0.078, 18.4], [5.58, 6.161, 23.912], [5.558, 8.89, 18.714], [2.454, 5.984, 18.027], [5.667, 10.2, 20.347], [9.05, 10.164, 20.299], [9.17, 8.734, 18.669], [0.327, 8.935, 22.155], [9.083, 3.357, 23.961], [3.83, 8.934, 22.152], [7.289, 2.993, 10.352], [6.568, 2.699, 16.66], [3.834, 6.213, 21.953], [3.212, 2.178, 16.832], [7.256, 7.989, 19.518], [7.325, 8.933, 22.154], [9.075, 10.047, 22.438], [7.328, 6.215, 21.953], [9.076, 0.913, 23.911], [5.721, 2.175, 19.405], [0.304, 5.867, 19.519], [5.578, 10.051, 22.441], [7.335, 3.684, 22.145], [2.08, 3.354, 23.955], [0.324, 1.082, 19.861], [5.65, 5.037, 20.342], [5.653, 3.828, 18.052], [3.806, 3.821, 18.941], [0.331, 6.215, 21.952], [5.583, 4.801, 22.43], [5.579, 0.916, 23.918], [0.327, 7.458, 23.541], [9.115, 5.165, 20.364], [3.829, 7.459, 23.541], [0.453, 7.873, 19.286], [9.075, 8.603, 23.966], [3.938, 7.916, 19.579], [0.229, 0.396, 16.183], [8.684, 3.889, 15.328], [7.385, 6.012, 19.71], [0.329, 2.211, 23.535], [2.078, 6.159, 23.908], [3.833, 3.683, 22.143], [2.079, 0.912, 23.908], [0.327, 0.964, 21.952], [6.641, 5.814, 15.194], [7.285, 0.916, 19.793], [7.325, 7.458, 23.542], [1.857, 2.238, 19.351], [4.642, 0.62, 12.739], [2.078, 10.046, 22.436], [5.155, 6.7, 16.266], [3.816, 5.91, 19.727], [7.19, 10.199, 18.169], [2.006, 5.171, 20.376], [2.101, 10.372, 20.294], [0.239, 10.404, 18.273], [3.836, 0.964, 21.954], [2.078, 8.602, 23.964], [3.688, 1.439, 19.782], [9.48, 8.9, 16.696], [7.326, 0.964, 21.955], [0.331, 3.684, 22.141], [5.576, 8.606, 23.97], [2.082, 4.798, 22.43], [9.079, 6.161, 23.91], [5.581, 3.359, 23.956], [4.586, 2.066, 14.268], [0.084, 4.364, 14.257], [8.971, 6.684, 18.227], [10.409, 5.944, 15.723], [7.546, 4.478, 18.311], [1.995, 9.973, 16.419], [3.982, 0.24, 15.818], [7.675, 9.959, 15.729], [1.731, 6.231, 13.08], [4.92, 3.467, 11.5], [0.853, 8.572, 13.469], [2.165, 4.584, 14.99], [9.024, 2.086, 19.289], [3.586, 6.896, 15.021], [5.798, 10.312, 14.853], [8.59, 6.721, 15.837], [4.64, 4.569, 16.368], [6.919, 7.938, 16.554], [6.0, 3.608, 14.739], [4.445, 8.563, 16.998], [2.277, 8.968, 18.442], [2.3, 3.926, 17.269], [8.946, 3.106, 17.239], [0.198, 4.343, 18.126]]}, "structure_after_r2SCAN": {"cell_angstrom": [10.5, 10.5, 29.0], "elements": "O O Si O O O O O O Si Si O Si Si Si O O O Si O O O Si O O O Si Si O O Si O O O Si O Si O O Si O O O O O Si O Si O Si Si O O Si Si Si O O O O O Si O O O O Si Si O O O O Hf O O Hf Hf O O Hf O O O Hf O O O O O O O O O Hf O O O Hf Hf O O Hf O Hf O O Hf O Hf O Hf O O O Hf O Hf Hf O O O O O Hf Hf O Hf Hf Hf Hf O O O O O O Hf O O O O Hf O O O Dy O O O O Pa Dy O O O O O O O Pa O O Dy O Dy Pa Pa O", "tags": "011110111000001011111011111000010110111000100010011000110110111011010101211221211111222112112222112221111222212121111222221121121111112211222222111111111111111111111111", "positions_angstrom": [[4.499, 5.243, 7.854], [2.039, 2.665, 9.502], [6.403, 4.123, 10.916], [0.715, 2.563, 16.143], [3.274, 8.085, 11.798], [5.368, 9.921, 7.684], [8.684, 8.599, 14.044], [0.164, 10.322, 9.607], [9.484, 7.968, 9.282], [0.792, 3.009, 8.505], [7.914, 2.068, 6.23], [8.447, 5.785, 8.364], [2.76, 0.124, 5.49], [0.438, 2.083, 5.72], [8.772, 6.58, 9.702], [2.792, 8.955, 5.076], [9.169, 6.125, 13.233], [7.701, 7.02, 10.909], [2.999, 5.88, 14.05], [9.448, 5.456, 10.734], [1.004, 7.897, 10.772], [0.823, 3.657, 5.335], [4.254, 8.678, 10.624], [6.125, 0.938, 9.689], [9.549, 9.259, 11.708], [8.614, 0.86, 10.721], [2.116, 2.17, 11.066], [3.788, 9.513, 7.877], [1.086, 4.467, 7.786], [6.609, 2.054, 5.225], [2.963, 7.455, 5.907], [4.835, 7.437, 9.698], [4.731, 3.863, 5.6], [3.34, 1.238, 11.409], [4.676, 5.872, 9.356], [4.02, 1.155, 5.071], [3.669, 4.406, 11.691], [4.117, 5.125, 13.095], [5.28, 9.539, 11.487], [8.201, 5.135, 6.907], [9.337, 1.757, 5.477], [6.716, 5.608, 6.338], [0.635, 1.6, 11.466], [8.079, 3.522, 6.934], [2.84, 0.066, 7.109], [6.01, 0.874, 8.1], [6.083, 5.208, 9.804], [5.057, 2.26, 5.758], [9.622, 5.495, 6.136], [10.09, 1.219, 10.262], [7.168, 1.516, 10.791], [3.342, 8.028, 7.384], [1.396, 0.926, 5.03], [5.08, 5.308, 6.325], [1.761, 7.776, 12.198], [8.345, 5.892, 11.914], [7.493, 1.018, 7.421], [3.318, 10.415, 13.906], [7.157, 4.773, 12.234], [1.676, 6.366, 5.924], [3.51, 5.328, 10.374], [9.942, 9.296, 13.277], [9.985, 2.581, 9.36], [4.261, 6.503, 5.527], [3.476, 9.551, 9.475], [10.066, 0.198, 14.085], [0.707, 5.04, 6.274], [10.309, 8.901, 10.32], [0.707, 1.94, 7.302], [2.304, 3.573, 11.946], [5.08, 1.998, 7.37], [6.608, 1.499, 12.282], [9.138, 5.058, 22.135], [5.533, 6.524, 17.968], [8.898, 1.36, 16.242], [3.887, 2.471, 23.24], [7.387, 2.472, 23.242], [4.098, 0.183, 18.159], [5.636, 6.42, 23.615], [5.616, 9.048, 18.429], [2.458, 6.222, 17.8], [5.754, 10.395, 20.05], [9.101, 10.409, 20.012], [9.204, 8.966, 18.39], [0.383, 9.194, 21.859], [9.139, 3.615, 23.664], [3.886, 9.193, 21.856], [7.386, 3.052, 10.298], [6.696, 2.958, 16.3], [3.89, 6.472, 21.657], [3.706, 2.443, 16.994], [7.346, 8.212, 19.248], [7.381, 9.192, 21.857], [9.131, 10.306, 22.142], [7.384, 6.473, 21.657], [9.132, 1.172, 23.615], [5.769, 2.368, 19.074], [0.366, 6.138, 19.253], [5.634, 10.31, 22.145], [7.391, 3.943, 21.849], [2.136, 3.613, 23.658], [0.372, 1.3, 19.581], [5.714, 5.292, 20.05], [5.661, 3.988, 17.72], [3.864, 4.17, 18.722], [0.387, 6.474, 21.655], [5.639, 5.06, 22.134], [5.635, 1.175, 23.621], [0.383, 7.717, 23.245], [9.17, 5.394, 20.059], [3.885, 7.718, 23.245], [0.479, 8.133, 19.058], [9.131, 8.861, 23.669], [3.976, 8.172, 19.313], [0.269, 0.548, 15.967], [8.966, 4.322, 15.212], [7.438, 6.23, 19.41], [0.385, 2.47, 23.239], [2.134, 6.418, 23.611], [3.889, 3.942, 21.847], [2.135, 1.171, 23.612], [0.383, 1.223, 21.656], [6.739, 6.035, 14.919], [7.321, 1.105, 19.511], [7.381, 7.717, 23.246], [1.873, 2.506, 19.008], [4.784, 0.608, 12.68], [2.134, 10.305, 22.14], [5.275, 6.959, 15.989], [3.867, 6.169, 19.465], [7.262, 10.415, 17.862], [2.045, 5.401, 20.097], [2.145, 10.648, 19.977], [0.258, 10.592, 18.031], [3.892, 1.223, 21.658], [2.134, 8.861, 23.668], [3.748, 1.66, 19.384], [9.549, 9.15, 16.424], [7.382, 1.223, 21.658], [0.387, 3.943, 21.845], [5.632, 8.864, 23.674], [2.138, 5.057, 22.134], [9.135, 6.42, 23.613], [5.637, 3.617, 23.66], [4.564, 2.196, 14.189], [0.223, 4.761, 13.991], [9.049, 6.903, 17.916], [10.589, 6.414, 15.358], [7.533, 4.681, 18.011], [2.09, 10.266, 16.251], [4.041, 0.511, 15.674], [7.701, 10.172, 15.463], [1.818, 6.271, 12.916], [5.003, 3.503, 11.453], [0.936, 8.621, 13.303], [2.226, 4.753, 14.922], [9.06, 2.294, 18.971], [3.674, 7.105, 14.756], [5.811, 10.451, 14.548], [8.691, 6.926, 15.569], [4.717, 4.846, 16.085], [7.013, 8.168, 16.3], [5.931, 3.864, 14.439], [4.55, 8.839, 16.663], [2.313, 9.15, 18.2], [2.292, 4.069, 17.179], [8.986, 3.314, 17.005], [0.253, 4.575, 17.859]]}, "notes_on_the_results": {"known_limit": "Where our DFT code holds a lanthanide's 4f shell in the core, it uses pslibrary's PAW files with an added f projector. That projector was set by agreement with VASP, so a repeat in VASP isn't wholly independent. "}, "run_times": ["melt and quench of 2 cells with the learned potential PET-MAD, 64 runs (168 atoms): 2,068 to 5,717 s each on 4 vCPUs (AMD EPYC, Intel Xeon).", "r²SCAN relaxation in our DFT code, 128 runs (168 atoms): 324 to 1,745 s each on 16 vCPUs (AMD EPYC, Intel Xeon).", "HSE06 single point in our DFT code, 4 runs (168 atoms): 558 to 1,203 s each on 16 vCPUs (AMD EPYC, Intel Xeon)."]}